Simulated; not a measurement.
{"formula": "SbO2", "space_group": "C2/c", "property": "surface energy and band edges", "of": {"face": "(1 1 1)", "termination": "O, with O at 0.22 Å, O at 0.77 Å and SbO at 1.26 Å beneath it as cut"}, "method": {"name": "r²SCAN on a slab, with HSE06 for the band edges that are marked so", "program": "dft", "known_error": "In our tests on ten faces, ionisation energies were on average 0.4 eV off in HSE06 and 0.8 in r²SCAN, and up to 1.1 and 1.7 too low (MgO), and seven faces' affinities 0.3 and 0.4 eV off on average, and up to 0.9 and 1.2; the surface energy is untested."}, "notes": ["The cut breaks 8.4 Sb–O (1.97 to 2.03 Å) bonds per nm², for the two new faces together.", "The slab is bare and stoichiometric. A learned potential (PET-OMat) chose its cut and starting positions, from which r²SCAN relaxed it, with its middle held. A reconstruction may have been missed.", "The values leave out spin–orbit coupling.", "The remaining notes are on the crystal's structure and ground state.", "The gap in r²SCAN is typically 20 to 30% too narrow, by our tests."], "structure": {"cell": {"a": 12.127, "b": 4.864, "c": 5.406, "beta": 104.21}, "sites": [["Sb", "4c", 0.25, 0.25, 0], ["Sb", "4e", 0, 0.2124, 0.25], ["O", "8f", 0.0938, 0.0876, 0.9657], ["O", "8f", 0.1924, 0.4483, 0.6761]], "relaxed_in": "r²SCAN", "starting_structure": "a measured one from the Crystallography Open Database", "slab": {"atoms": 72, "thickness_A": 19.6, "surface_cell": {"a": 6.53, "b": 7.27, "gamma": 94.6}}}, "values": {"surface_energy_J_per_m2": 0.87, "ionisation_energy_eV": 7.31, "electron_affinity_eV": 4.49, "ionisation_energy_hse06_eV": 7.78, "electron_affinity_hse06_eV": 4.26, "gap_at_face_eV": 2.82, "tensile_surface_stress_averaged_over_directions_N_per_m": -0.4, "outer_atoms_move_out_from_slab_middle_A": {"O": 0.05}}, "ground_state": {"method": "r²SCAN", "program": "dft", "energy_above_hull_meV_per_atom": 0, "magnetic_order": "none"}, "notes_on_the_results": {"notes": ["Relaxing forms new Sb–O bonds of 2.03 Å in place of severed ones."]}, "run_times": {"this_property": ["The learned potential PET-OMat, first guess at the structure, which DFT may not use (12 atoms): 12 s on 4 vCPUs (AMD EPYC).", "The learned potential PET-OMat, screening and relaxations of candidate slabs, 3 runs (at most 128 atoms): from 72 s (1 face) to 10 min (13 faces) on 16 vCPUs (AMD EPYC), summing to 13 min.", "r²SCAN relaxation in a fixed cell, 6 runs (cell with vacuum): from 14 s (24 atoms, 12 k-points, 8 steps) to 38 s (48 atoms, 9 k-points, 8 steps) on 16 vCPUs (AMD EPYC), summing to 2.8 min.", "r²SCAN single point, 6 runs (cell with vacuum): from 9 s (24 atoms, 20 k-points) to 44 s (72 atoms, 12 k-points) on 16 vCPUs (AMD EPYC), summing to 2.0 min.", "r²SCAN single point, 6 runs: from 8 s (12 atoms, 100 k-points) to 24 s (48 atoms, 4 k-points, cell with vacuum) on 4 vCPUs (AMD EPYC), summing to 87 s.", "r²SCAN single point with band energies, 3 runs (cell with vacuum): from 31 s (36 atoms, 20 k-points, bands at 38 k-points) to 66 s (72 atoms, 12 k-points, bands at 20 k-points) on 16 vCPUs (AMD EPYC), summing to 2.3 min.", "r²SCAN single point with band energies, 2 runs (12 atoms, bands at 1 k-point): 6 s (48 k-points) and 7 s (60 k-points) on 4 vCPUs (AMD EPYC).", "HSE06 single point with band energies (12 atoms, 60 k-points, bands at 3 k-points): 22 s on 16 vCPUs (AMD EPYC).", "HSE06 single point, 3 runs (cell with vacuum): from 2.2 min (24 atoms, 9 k-points) to 12 min (48 atoms, 4 k-points) on 16 vCPUs (AMD EPYC), summing to 18 min.", "Together these used 11 vCPU-hours.", "These runs were for 3 cuts of its faces together."]}}